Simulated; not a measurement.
{"formula": "Ba2FeNi2N2", "space_group": "Cmce", "property": "band gap", "method": {"name": "HSE06, without phonons or spin–orbit coupling", "program": "dft", "known_error": "In our tests HSE06 left no gap in two magnets that are measured to have one of about 1 eV or more."}, "notes": ["The calculation keeps the crystal's symmetry, so it could miss a gap that needs orbitals or charges to order, or atoms to pair.", "The remaining notes are on the crystal's structure and ground state.", "r²SCAN can give a metal moments that are too large, or that the real one lacks, and can choose the wrong order."], "caution": "The crystal's structure or ground state is in some doubt; see the notes after the results.", "structure": {"cell": {"a": 7.121, "b": 10.426, "c": 7.506}, "sites": [["Ba", "8f", 0, 0.1663, 0.4126], ["Fe", "4a", 0, 0, 0], ["Ni", "8e", 0.25, 0.4239, 0.25], ["N", "8f", 0, 0.0745, 0.7733]], "relaxed_in": "r²SCAN", "starting_structure": "a calculated one, made by putting other elements into a structure from the Materials Project or the Crystallography Open Database and relaxing it with the learned potential PET-OMat"}, "values": {"band_gap_eV": 0.0}, "ground_state": {"method": "r²SCAN", "program": "dft", "energy_above_hull_meV_per_atom": 64, "band_gap_eV": 0.0, "magnetic_order": "antiferromagnetic"}, "notes_on_the_results": {"notes": ["The remaining notes are on the crystal's structure and ground state.", "The crystal's relaxation began in space group Aea2 with 14 atoms in the primitive cell, and ended within 0.03 Å of the higher symmetry of space group Cmce.", "Without a U, r²SCAN may turn an insulating nitride with moments into a metal: in our tests HSE06 opened a gap of over 0.3 eV in 12 of 40 such metals."]}, "run_times": {"this_property": ["HSE06 single point with band energies, 2 runs (28 atoms, 36 k-points, bands at 12 k-points, spin-polarised): 27 to 34 min each on 32 vCPUs (AMD EPYC).", "PBEsol+U single point, 2 runs (28 atoms, 4 k-points, spin-polarised): 21 to 25 s each on 4 vCPUs (Intel Xeon).", "PBEsol+U search for the lowest filling of the orbitals (28 atoms, 4 k-points, spin-polarised, light settings): 3.1 min on 4 vCPUs (Intel Xeon 6975P-C).", "Together these used 33 vCPU-hours."]}}